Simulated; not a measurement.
{"material": "Al0.67Sc0.33N with Zn on 2.08% of the cation sites and Si on 2.08% of the cation sites, stress-free", "series": ["Al0.67Sc0.33N with 1 X on cation sites and 1 Si on cation sites, in a cell of 48 formula units, stress-free: the element X changes", "Al0.67Sc0.33N with 1 Zn on cation sites and 1 X on cation sites, in a cell of 48 formula units, stress-free: the element X changes", "Al0.67Sc0.33N with n Zn on cation sites and n Si on cation sites, in a cell of 48 formula units, stress-free: the number n changes"], "method": "Plane-wave PAW DFT in our DFT code, with static nuclei, in a neutral periodic cell of 48 formula units, Al30Sc16SiZnN48. Structures were searched with the learned potential PET-MAD, which also proposed the steps, and relaxed on r²SCAN+rVV10's forces at the k-point (¼, ¼, ¼). Values in r²SCAN, PBEsol and LDA are each relaxed again in that functional, on its own lattice, and HSE06's are single points on the r²SCAN+rVV10 structures. Energies, gaps and charges are taken on four k-points that include Γ, after a search for lower electronic states, which also tries spin in the main method, and in the others if the gap is narrow. A gap is between the last filled and the first empty level there, a defect's included. The smooth cutoff is centred at 570 eV, or 510 eV in HSE06. The cell's size and c/a are free, and it keeps its hexagonal or cubic shape. The cations are in one fixed quasi-random arrangement. Coordinations are Hoppe's effective ones, with their weighted bond lengths. The layered structure is the wurtzite's own cell, relaxed with each column's mean buckling held at zero, so it needn't be a minimum. Rock salt and zinc blende have a quasi-random arrangement of their own. Two cells' levels are lined up by the mean electrostatic potential at their N atoms. There is no vibrational, surface or interface energy.", "known_errors": ["The checks against measurements give mean differences, for r²SCAN+rVV10 unless another method is named. Our marks were set beforehand. A value's is in brackets, and changes between compositions or stresses have to be within 50% of their size, with 80% going the right way.", "The lattice constant a, against AlScN and GaScN films: 0.8% off on 13 values (mark 1%); the changes are 31% off; 9 of 9 go the right way. This met our marks.", "The ratio c/a, against AlScN, AlBN, GaScN and ZnMgO films: 0.9% off on 20 values (mark 1.5%); the changes are 33% off; 12 of 12 go the right way. This met our marks.", "The HSE06 gap, against AlScN, AlBN, AlYN and ZnMgO films: 12% off on 13 values (mark 10%); the changes are 39% off; 7 of 8 go the right way. This missed our marks.", "The dopant's share past which rock salt is lower than wurtzite, against where it first appears in films: 33% off on 4 values (mark 25%). This missed our marks. It's 49% against 35 to 40% in AlScN, 37% against 58% in ZnMgO, and 19% against 30% in AlCrN.", "Other dopants weren't checked, nor the effects of vacancies or strain.", "VASP's r²SCAN+rVV10 differs by 1% on 7 energies (of 339 meV per formula unit on average).", "In undoped crystals, on 33 energies (of 350 meV per formula unit on average), the differences from the RPA are 3% for r²SCAN+rVV10, 5% for r²SCAN, 9% for PBEsol, 6% for LDA and 4% for HSE06.", "A doped cell's stress-free phases are searched twice, the second time harder. So a lower form may remain.", "Another quasi-random arrangement of the dopants changed 36 energies between phases by 5% on average, and 27 meV per formula unit at most."], "energy_over_the_wurtzite_phase_meV_per_formula_unit": {"layered hexagonal (held flat)": {"r²SCAN+rVV10": 80.4, "r²SCAN": 91.1, "PBEsol": 45.9, "LDA": 36.3, "HSE06": 79.2, "methods_agree_on_the_sign": "yes"}, "rock salt": {"r²SCAN+rVV10": 123.5, "r²SCAN": 169.1, "PBEsol": 48.5, "LDA": 25.9, "HSE06": 131.6, "methods_agree_on_the_sign": "yes"}, "zinc blende": {"r²SCAN+rVV10": 100.2, "r²SCAN": 98.8, "PBEsol": 95.9, "LDA": 99.9, "HSE06": 103.7, "methods_agree_on_the_sign": "yes"}}, "lowest_of_these": {"r²SCAN+rVV10": "wurtzite", "r²SCAN": "wurtzite", "PBEsol": "wurtzite", "LDA": "wurtzite", "HSE06": "wurtzite"}, "changes": {"from": "AlN with Sc on 33.3% of the cation sites, stress-free", "the layered hexagonal (held flat) phase's energy over the wurtzite phase's, in meV per formula unit": {"r²SCAN+rVV10": 4.8, "r²SCAN": 4.8, "PBEsol": 5.2, "LDA": 5.3, "HSE06": 5.1, "methods_agree_on_the_sign": "yes"}, "the rock salt phase's energy over the wurtzite phase's, in meV per formula unit": {"r²SCAN+rVV10": 21.6, "r²SCAN": 21.7, "PBEsol": 22.1, "LDA": 22.6, "HSE06": 22.6, "methods_agree_on_the_sign": "yes"}, "the zinc blende phase's energy over the wurtzite phase's, in meV per formula unit": {"r²SCAN+rVV10": -3.4, "r²SCAN": -3.3, "PBEsol": -3.0, "LDA": -3.3, "HSE06": -3.2, "methods_agree_on_the_sign": "yes"}, "the wurtzite phase's gap, in eV": {"r²SCAN+rVV10": -0.17, "r²SCAN": -0.19, "PBEsol": -0.11, "LDA": -0.1, "HSE06": -0.16, "methods_agree_on_the_sign": "yes"}, "the wurtzite phase's last filled and first empty levels, in eV": {"HSE06": [0.33, 0.17]}}, "phases": {"wurtzite": {"search": "PET-MAD relaxed 51 starts, of which 51 kept this phase, and r²SCAN+rVV10 refined 2.", "r²SCAN+rVV10": {"a_A": 3.259, "c_A": 5.002, "c_over_a": 1.535, "mean_u": 0.3943, "least_and_most_buckling_of_a_column_A": [0.34, 0.62], "volume_per_cation_site_A3": 23.01, "by_element": {"Al": {"coordination": 4.0, "bond_A": 1.905, "bader_charge_e": 2.49}, "Sc": {"coordination": 4.0, "bond_A": 2.072, "bader_charge_e": 1.88}, "Zn": {"coordination": 3.9, "bond_A": 2.038, "bader_charge_e": 1.06}, "Si": {"coordination": 4.0, "bond_A": 1.791, "bader_charge_e": 3.13}, "N": {"coordination": 3.8, "bond_A": 1.942, "bader_charge_e": -2.27}}}, "r²SCAN": {"a_A": 3.262, "c_A": 5.02}, "PBEsol": {"a_A": 3.265, "c_A": 4.985}, "LDA": {"a_A": 3.242, "c_A": 4.929}, "gap_eV": {"r²SCAN+rVV10": 3.53, "r²SCAN": 3.56, "PBEsol": 3.08, "LDA": 3.04, "HSE06": 4.42}}, "layered hexagonal (held flat)": {"r²SCAN+rVV10": {"a_A": 3.429, "c_A": 4.282, "c_over_a": 1.249, "mean_u": 0.5, "least_and_most_buckling_of_a_column_A": [0.0, 0.0], "volume_per_cation_site_A3": 21.8, "by_element": {"Al": {"coordination": 4.6, "bond_A": 1.975, "bader_charge_e": 2.51}, "Sc": {"coordination": 4.8, "bond_A": 2.109, "bader_charge_e": 1.88}, "Zn": {"coordination": 4.2, "bond_A": 2.083, "bader_charge_e": 1.09}, "Si": {"coordination": 4.4, "bond_A": 1.855, "bader_charge_e": 3.12}, "N": {"coordination": 4.5, "bond_A": 2.01, "bader_charge_e": -2.28}}}, "r²SCAN": {"a_A": 3.434, "c_A": 4.288}, "PBEsol": {"a_A": 3.434, "c_A": 4.269}, "LDA": {"a_A": 3.408, "c_A": 4.229}, "gap_eV": {"r²SCAN+rVV10": 2.07, "r²SCAN": 2.09, "PBEsol": 1.67, "LDA": 1.62, "HSE06": 2.91}, "last_filled_and_first_empty_levels'_shifts_from_the_wurtzite_phase_eV": {"HSE06": [0.99, -0.51]}}, "rock salt": {"search": "PET-MAD relaxed 51 starts, of which 51 kept this phase, and r²SCAN+rVV10 refined 2.", "r²SCAN+rVV10": {"a_A": 4.215, "volume_per_cation_site_A3": 18.72, "by_element": {"Al": {"coordination": 5.8, "bond_A": 2.067, "bader_charge_e": 2.52}, "Sc": {"coordination": 5.9, "bond_A": 2.162, "bader_charge_e": 1.89}, "Zn": {"coordination": 5.8, "bond_A": 2.165, "bader_charge_e": 1.16}, "Si": {"coordination": 6.0, "bond_A": 1.97, "bader_charge_e": 3.09}, "N": {"coordination": 5.7, "bond_A": 2.092, "bader_charge_e": -2.3}}}, "r²SCAN": {"a_A": 4.221}, "PBEsol": {"a_A": 4.213}, "LDA": {"a_A": 4.178}, "gap_eV": {"r²SCAN+rVV10": 1.71, "r²SCAN": 1.74, "PBEsol": 1.27, "LDA": 1.19, "HSE06": 2.61}, "last_filled_and_first_empty_levels'_shifts_from_the_wurtzite_phase_eV": {"HSE06": [0.85, -0.96]}}, "zinc blende": {"search": "PET-MAD relaxed 51 starts, of which 51 kept this phase, and r²SCAN+rVV10 refined 2.", "r²SCAN+rVV10": {"a_A": 4.53, "volume_per_cation_site_A3": 23.24, "by_element": {"Al": {"coordination": 4.0, "bond_A": 1.909, "bader_charge_e": 2.48}, "Sc": {"coordination": 4.0, "bond_A": 2.072, "bader_charge_e": 1.86}, "Zn": {"coordination": 4.0, "bond_A": 2.046, "bader_charge_e": 1.04}, "Si": {"coordination": 4.0, "bond_A": 1.788, "bader_charge_e": 3.12}, "N": {"coordination": 3.8, "bond_A": 1.946, "bader_charge_e": -2.26}}}, "r²SCAN": {"a_A": 4.537}, "PBEsol": {"a_A": 4.532}, "LDA": {"a_A": 4.494}, "gap_eV": {"r²SCAN+rVV10": 2.78, "r²SCAN": 2.81, "PBEsol": 2.37, "LDA": 2.36, "HSE06": 3.53}, "last_filled_and_first_empty_levels'_shifts_from_the_wurtzite_phase_eV": {"HSE06": [0.04, -0.84]}}}, "r²SCAN+rVV10_structure_of_the_wurtzite_phase": {"cell_A": [[9.778, 0.0, 0.0], [0.0, 11.291, 0.0], [0.0, 0.0, 10.005]], "fractional_positions": {"Al": "0.9990 0.0098 0.0019; 0.1665 0.2438 0.0022; 0.9973 0.1613 0.2517; 0.9928 0.0075 0.5041; 0.1536 0.2528 0.5023; 0.9959 0.1706 0.7536; 0.1630 0.4098 0.7555; 0.1585 0.9267 0.2568; 0.9897 0.4937 0.5106; 0.9936 0.6698 0.7405; 0.1588 0.9207 0.7502; 0.3332 0.1689 0.2622; 0.5074 0.4093 0.2591; 0.5099 0.2489 0.4994; 0.3389 0.4957 0.0071; 0.5031 0.7465 0.9987; 0.5106 0.9195 0.2592; 0.5133 0.7494 0.5058; 0.5061 0.9115 0.7461; 0.8327 0.2452 0.9988; 0.6701 0.1623 0.2588; 0.6744 0.9983 0.5043; 0.8325 0.2504 0.5037; 0.6722 0.1657 0.7484; 0.6590 0.4981 0.9969; 0.8366 0.9216 0.2580; 0.6787 0.5011 0.5047; 0.8296 0.7511 0.5083; 0.6745 0.6681 0.7530; 0.8382 0.9227 0.7480", "Sc": "0.1598 0.4107 0.2399; 0.9974 0.4963 0.9810; 0.1589 0.7548 0.0039; 0.1566 0.7537 0.4872; 0.3340 0.9967 0.0047; 0.5011 0.2530 0.0022; 0.3367 0.9982 0.4852; 0.3297 0.1633 0.7356; 0.5039 0.4181 0.7380; 0.3398 0.6723 0.2412; 0.3300 0.4952 0.4872; 0.3310 0.6697 0.7473; 0.6701 0.9993 0.9970; 0.8312 0.4115 0.2481; 0.8343 0.7556 0.9918; 0.6720 0.6682 0.2463", "Zn": "0.9932 0.6692 0.2593", "Si": "0.8308 0.4133 0.7539", "N": "0.9971 0.0032 0.1935; 0.1655 0.2302 0.1928; 0.9924 0.1687 0.4439; 0.1435 0.4120 0.4477; 0.9976 0.0096 0.6931; 0.1478 0.2543 0.6912; 0.9991 0.1731 0.9433; 0.1821 0.4062 0.9496; 0.9934 0.5043 0.1821; 0.1636 0.7658 0.2140; 0.9810 0.6545 0.4696; 0.1477 0.9319 0.4430; 0.9880 0.4893 0.7118; 0.1519 0.7587 0.7009; 0.9990 0.6660 0.9263; 0.1537 0.9292 0.9400; 0.3382 0.0022 0.2250; 0.5029 0.2446 0.2143; 0.3308 0.1855 0.4562; 0.5211 0.4126 0.4537; 0.3342 0.9822 0.6968; 0.5149 0.2424 0.6894; 0.3261 0.1684 0.9432; 0.4979 0.4257 0.9423; 0.3472 0.4877 0.2037; 0.5076 0.7680 0.1857; 0.3482 0.6753 0.4541; 0.5221 0.9091 0.4476; 0.3155 0.4931 0.6933; 0.5177 0.7493 0.6941; 0.3394 0.6598 0.9648; 0.5020 0.9022 0.9337; 0.6701 0.0028 0.2072; 0.8328 0.2347 0.1885; 0.6727 0.1634 0.4502; 0.8322 0.4119 0.4558; 0.6711 0.0016 0.6968; 0.8329 0.2603 0.6970; 0.6758 0.1715 0.9351; 0.8136 0.4059 0.9301; 0.6555 0.4905 0.1846; 0.8356 0.7674 0.1959; 0.6716 0.6635 0.4561; 0.8365 0.9170 0.4512; 0.6948 0.5029 0.6957; 0.8311 0.7567 0.7016; 0.6583 0.6578 0.9430; 0.8483 0.9298 0.9341"}}, "run_times": ["one phase's search with PET-MAD, and its r²SCAN+rVV10 relaxations in our DFT code, 6 runs (96 atoms): 103 to 210 s each on 8 vCPUs (AMD EPYC 9755, Intel Xeon, Intel Xeon 6975P-C).", "one route's r²SCAN+rVV10 relaxations and elastic bands in our DFT code, with starts and steps from PET-MAD (96 atoms): 878 s on 8 vCPUs (AMD EPYC 9755).", "r²SCAN+rVV10 single points in our DFT code, with a search for lower electronic states and Bader charges (96 atoms): 939 s on 8 vCPUs (AMD EPYC 9755).", "the phases, bands and saddle relaxed again in r²SCAN, in our DFT code, with steps from PET-MAD (96 atoms): 499 s on 8 vCPUs (AMD EPYC 9755).", "r²SCAN single points in our DFT code, with a search for lower electronic states (96 atoms): 332 s on 8 vCPUs (AMD EPYC 9755).", "the phases, bands and saddle relaxed again in PBEsol, in our DFT code, with steps from PET-MAD (96 atoms): 352 s on 8 vCPUs (AMD EPYC 9755).", "PBEsol single points in our DFT code, with a search for lower electronic states (96 atoms): 90 s on 8 vCPUs (AMD EPYC 9755).", "the phases, bands and saddle relaxed again in LDA, in our DFT code, with steps from PET-MAD (96 atoms): 454 s on 8 vCPUs (AMD EPYC 9755).", "LDA single points in our DFT code, with a search for lower electronic states (96 atoms): 107 s on 8 vCPUs (AMD EPYC 9755).", "HSE06 single points in our DFT code, with a search for lower electronic states (96 atoms): 38 s on one H100."]}